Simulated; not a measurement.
{"formula": "Zr3.75Sc1.25Si3", "space_group": "P6_3/mcm", "property": "random alloy", "of": {"alloy": "(Zr1-xScx)5Si3", "x": 0.25}, "method": {"name": "r²SCAN on a special quasirandom cell of 64 atoms, at 0 K and without the entropy of mixing", "program": "The DFT code, and icet 4.0 for the arrangement", "known_error": "We have no test on such alloys, and in our tests on eight alloys of two metals, the mixing energy missed the measured or fitted one by 17 meV per atom on average, and by 48 in Cu–Au."}, "notes": ["Neither end member was found to have moments, and the cell was calculated without spin.", "Sc is spread evenly over 2 kinds of site, though real atoms may prefer one."], "structure": {"cell": {"a": 7.965, "c": 5.629}, "sites": [[{"Zr": 0.75, "Sc": 0.25}, "4d", "1/3", "2/3", 0], [{"Zr": 0.75, "Sc": 0.25}, "6g", 0.2515, 0, 0.25], ["Si", "6g", 0.6111, 0, 0.25]], "relaxed_in": "r²SCAN", "starting_structure": "one between the relaxed Zr5Si3 and Sc5Si3, both begun in the structure of Zr5Si3, which is a measured one from the Crystallography Open Database"}, "values": {"mixing_energy_meV_per_atom": 8.6, "interaction_parameter_eV_per_shared_site": 0.073, "formation_energy_eV_per_atom": -0.845, "density_g_per_cm3": 5.18, "volume_Å3_per_atom": 19.33, "volume_above_vegards_law_percent": -0.3}, "ground_state": {"method": "r²SCAN", "program": "dft", "energy_above_hull_meV_per_atom": 25}, "notes_on_the_results": {"notes": ["Among measured and predicted phases the hull is of Zr3Si2 (P4/mbm), Zr2Si (I4/mcm) and Sc5Si3 (P6_3/mcm), and lies 16 meV per atom below the end members in this structure, from which the mixing energy is taken.", "The mixing energy takes the end members on the cell's own k-points, and would be 8.9 meV per atom with them on their usual meshes. In our tests on small cells of metals, the k-points left errors of up to 4 meV per atom in the mixing energy.", "The structure is the supercell's average, in Zr5Si3's symmetry, and the atoms lie up to 0.06 Å from its sites. A learned potential took the relaxation's first steps, and DFT finished it.", "The formation energy is relative to ω-Zr (lower in r²SCAN than its usual form), hcp Sc (ferromagnetic in r²SCAN, unlike the real metal; the moments lower that metal by about 40 meV per Sc atom) and diamond Si."]}, "run_times": {"this_property": ["r²SCAN single point, 9 runs (16 atoms): from 9 s (175 k-points, light settings) to 72 s (175 k-points, spin-polarised, light settings) on 4 vCPUs, summing to 3.3 min.", "r²SCAN single point, 4 runs: from 18 s (16 atoms, 441 k-points) to 32 s (32 atoms, 100 k-points, spin-polarised, light settings) on 16 vCPUs, summing to 1.7 min.", "r²SCAN relaxation (16 atoms, 175 k-points, 4 steps): 18 s on 4 vCPUs (Intel Xeon 6975P-C).", "r²SCAN single point with band energies (16 atoms, 175 k-points, bands at 96 k-points): 31 s on 4 vCPUs (AMD EPYC).", "The learned potential PET-MAD, first guess at the structure, which DFT may not use (16 atoms): 14 s on 4 vCPUs (AMD EPYC).", "r²SCAN single point, 9 runs (16 atoms): from 17 s (6×6×6 k-mesh, light settings) to 2.9 min (384 k-points) on 4 vCPUs (Intel Xeon), summing to 9.3 min.", "r²SCAN single point, 7 runs: from 9 s (16 atoms, 441 k-points) to 3.7 min (64 atoms, 96 k-points) on 16 vCPUs, summing to 6.4 min.", "r²SCAN relaxation, 2 runs: 10 s (16 atoms, 175 k-points, 3 steps) and 4.5 min (64 atoms, 40 k-points, 5 steps) on 16 vCPUs (Intel Xeon).", "r²SCAN single point with band energies (16 atoms, 175 k-points, bands at 92 k-points): 7 s on 16 vCPUs (AMD EPYC).", "The learned potential PET-MAD, relaxations of the shaken end members, with the choice of their supercell (64 atoms): 41 s on 4 vCPUs (AMD EPYC).", "icet and the learned potential PET-MAD, search for a special quasirandom structure, and its relaxation to start DFT from (64 atoms): 28 s on 4 vCPUs (Intel Xeon).", "Together these used 4.4 vCPU-hours.", "Its runs, timed or not, include those on its pure end members."]}}